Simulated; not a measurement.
{"formula": "K2Nb3Br9", "space_group": "C2/m", "property": "band gap", "method": {"name": "HSE06, without phonons or spin–orbit coupling, but for the values that name the coupling", "program": "dft", "known_error": "We have no test on such crystals, and in our tests on other compounds of early transition metals HSE06 was usually wider than the measured gap, mostly an edge of absorption, by 0.4 to 1.0 eV."}, "notes": ["HSE06's band edges were sought on its k-mesh, at points where the ground state's bands lie at or near their edges, and where its own levels pointed to a narrower gap. So a place that symmetry doesn't fix is usually taken from those bands, and is only rough.", "Coordinates of k are in the reciprocal axes of the conventional cell."], "values": {"band_gap_eV": 1.43, "gap_type": "indirect", "valence_top_at": "near k = (0.14, 0, 0.28)", "conduction_bottom_at": "Γ", "least_direct_gap_eV": 1.47, "least_direct_gap_at": "Γ", "band_gap_with_spin_orbit_eV": 1.43}, "structure": {"cell": {"a": 10.694, "b": 16.894, "c": 9.937, "beta": 115.86}, "sites": [["K", "8j", 0.0989, 0.1598, 0.3252], ["Nb", "4i", 0.3886, 0, 0.1297], ["Nb", "8j", 0.1319, 0.4127, 0.1381], ["Br", "4g", 0, 0.2852, 0], ["Br", "4i", 0.173, 0, 0.662], ["Br", "4i", 0.2381, 0, 0.2995], ["Br", "8j", 0.0265, 0.3929, 0.3266], ["Br", "8j", 0.1901, 0.2065, 0.6742], ["Br", "8j", 0.2028, 0.1083, 0.99]], "relaxed_in": "r²SCAN+rVV10", "starting_structure": "a calculated one from the Materials Project"}, "ground_state": {"method": "r²SCAN+rVV10", "program": "dft", "energy_above_hull_meV_per_atom": 0, "band_gap_eV": 1.1, "magnetic_order": "none"}, "notes_on_the_results": {"notes": ["At their nearest, the two edges' k-points lie 0.25 Å⁻¹ apart.", "Spin–orbit coupling doesn't change the gap in r²SCAN on this structure, and so is taken not to change HSE06's."]}, "run_times": {"this_property": ["HSE06 single point with band energies (28 atoms, 12 k-points, bands at 6 k-points): 53 s on 32 vCPUs (AMD EPYC).", "r²SCAN single point (28 atoms, 20 k-points): 30 s on 4 vCPUs (AMD EPYC).", "r²SCAN single point (28 atoms, 60 k-points): 17 s on 16 vCPUs (AMD EPYC).", "r²SCAN single point with band energies, 3 runs (28 atoms, 20 k-points): from 15 s (bands at 20 k-points) to 28 s (bands at 33 k-points) on 16 vCPUs (AMD EPYC), summing to 63 s.", "r²SCAN+SOC single point with band energies (28 atoms, 20 k-points, with a search for the band edges over many further k-points): 53 s on 16 vCPUs (AMD EPYC).", "Together these used 66 vCPU-minutes.", "Of these, the runs added for a study of the band edges with spin–orbit coupling (methods run: r²SCAN, r²SCAN+SOC) used 37 vCPU-minutes.", "A calculation may also rest on runs that weren't added for it."]}}